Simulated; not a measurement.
{"formula": "Ta4W2Ga3C3", "space_group": "C2/c", "property": "plasma frequency and Fermi velocity", "method": {"name": "r²SCAN", "program": "The DFT code and BoltzTraP2 26.3.1", "known_error": "In our tests on 28 metals, its plasma frequencies missed the measured ones by 13% in the median and were mostly too high, most of all in the magnets Fe and FeSn, at 1.7 and 2.6 times the measured."}, "notes": ["BoltzTraP2 interpolated the bands from 1357 irreducible k-points. The sums over the Fermi surface are at 300 K, without spin–orbit coupling. The plasma frequency is Drude's, unscreened. All electrons are taken to have one mean free path λ, which isn't calculated. Correlations that make electrons heavier are left out."], "structure": {"cell": {"a": 9.329, "b": 5.39, "c": 13.579, "beta": 103.3}, "sites": [["Ta", "8f", 0.1142, 0.0852, 0.0927], ["Ta", "8f", 0.2201, 0.0823, 0.4074], ["W", "8f", 0.054, 0.4176, 0.915], ["Ga", "4e", 0, 0.8929, 0.25], ["Ga", "8f", 0.1547, 0.4289, 0.2507], ["C", "4c", 0.25, 0.25, 0], ["C", "8f", 0.0849, 0.2451, 0.5]], "relaxed_in": "r²SCAN", "starting_structure": "a calculated one from the Open Quantum Materials Database"}, "values": {"plasma_frequency_eV": 4.06, "rms_fermi_velocity_1e5_m_per_s": 4.9, "resistivity_times_mean_free_path_1e-16_ohm_m2": 15.6, "lowest_plasma_frequency_eV": 2.51, "highest_plasma_frequency_eV": 4.73, "resistivity_times_mean_free_path_along_best_axis_1e-16_ohm_m2": 11.8, "resistivity_times_mean_free_path_along_worst_axis_1e-16_ohm_m2": 34.3}, "ground_state": {"method": "r²SCAN", "program": "dft", "energy_above_hull_meV_per_atom": 92, "magnetic_order": "none"}, "notes_on_the_results": {"notes": ["The plasma frequency is 4.73 eV at 2° from a, 4.57 along b and 2.51 at 2° from the normal to the ab plane, with a root mean square of 4.06. On their own k-mesh, these sums have 0.36 states per eV and atom at the Fermi level.", "The resistivity times λ is 11.8 × 10⁻¹⁶ Ω m² at 3° from a, 12.6 along b and 34.3 at 3° from the normal to the ab plane, with a harmonic mean of 15.6."]}, "run_times": {"this_property": ["r²SCAN single point with band energies, 8 runs (24 atoms, 144 k-points): from 38 s (bands at 70 k-points) to 2.5 min (bands at 320 k-points) on 16 vCPUs (Intel Xeon), summing to 13 min.", "BoltzTraP2, band interpolation and Boltzmann transport, 4 runs (24 atoms, 11 bands): from 4 s (70 irreducible k-points) to 16 s (1,357 irreducible k-points) on 4 vCPUs (AMD EPYC), summing to 30 s.", "Together these used 3.4 vCPU-hours."]}}